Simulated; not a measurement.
{"formula": "C4H5N3", "space_group": "C2/c", "property": "band gap", "method": {"name": "HSE06, without phonons or spin–orbit coupling, but for the values that name the coupling", "program": "dft", "known_error": ""}, "notes": ["HSE06's band edges were sought on its k-mesh, at points where the ground state's bands lie at or near their edges, and where its own levels pointed to a narrower gap. So a place that symmetry doesn't fix is usually taken from those bands, and is only rough.", "Coordinates of k are in the reciprocal axes of the conventional cell."], "caution": "The crystal's structure or ground state is in some doubt; see the notes after the results.", "structure": {"cell": {"a": 7.455, "b": 10.02, "c": 6.499, "beta": 119.75}, "sites": [["C", "4e", 0, 0.0989, 0.25], ["C", "4e", 0, 0.3688, 0.25], ["C", "8f", 0.1382, 0.2928, 0.2089], ["H", "4e", 0, -0.0093, 0.25], ["H", "8f", 0.1162, 0.4455, 0.7461], ["H", "8f", 0.2503, 0.3422, 0.1739], ["N", "4e", 0, 0.503, 0.25], ["N", "8f", 0.1383, 0.1602, 0.2098]], "relaxed_in": "r²SCAN+rVV10", "starting_structure": "a measured one from the Crystallography Open Database"}, "values": {"band_gap_eV": 3.69, "gap_type": "indirect", "valence_top_at": "near k = (0, 0.67, 0)", "conduction_bottom_at": "near k = (0.27, 0, −0.38)", "least_direct_gap_eV": 3.85, "least_direct_gap_at": "near k = (0.27, 0, −0.38)", "band_gap_with_spin_orbit_eV": 3.69}, "ground_state": {"method": "r²SCAN+rVV10", "program": "dft", "energy_above_hull_meV_per_atom": 179, "band_gap_eV": 2.88, "magnetic_order": "none"}, "notes_on_the_results": {"notes": ["Spin–orbit coupling doesn't change the gap in r²SCAN on this structure, and so is taken not to change HSE06's.", "The remaining notes are on the crystal's structure and ground state.", "Its volume ends 8% smaller than in the measured structure from which it began. The calculation leaves out thermal and zero-point expansion.", "Learned potentials relaxed some other structures of this formula and put them higher, and DFT didn't calculate them, so one may still be lower."]}, "run_times": {"this_property": ["HSE06 single point with band energies (24 atoms, 45 k-points, bands at 7 k-points): 13 s on 16 vCPUs (AMD EPYC).", "r²SCAN single point (24 atoms, 45 k-points): 7 s on 4 vCPUs (AMD EPYC).", "r²SCAN single point (24 atoms, 200 k-points): 8 s on 16 vCPUs (AMD EPYC).", "r²SCAN single point with band energies, 2 runs (24 atoms, 45 k-points): 8 s (bands at 41 k-points) and 13 s (bands at 99 k-points) on 16 vCPUs (AMD EPYC).", "r²SCAN single point with band energies (24 atoms, 45 k-points, bands at 25 k-points): 10 s on 4 vCPUs (AMD EPYC).", "r²SCAN+SOC single point with band energies (24 atoms, 45 k-points, with a search for the band edges over many further k-points): 14 s on 16 vCPUs (AMD EPYC).", "Together these used 16 vCPU-minutes.", "Of these, the runs added for a study of the band edges with spin–orbit coupling (methods run: r²SCAN, r²SCAN+SOC) used 13 vCPU-minutes.", "A calculation may also rest on runs that weren't added for it."]}}